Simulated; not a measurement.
{"formula": "GaGeBr5", "space_group": "Cc", "property": "spin–orbit splittings at the band edges", "method": {"name": "r²SCAN with spin–orbit coupling", "program": "dft", "known_error": "In our tests on 11 semiconductors with no atom heavier than tellurium, r²SCAN's split-off energies were typically 5% under the measured ones (in Carrier and Wei, arXiv:cond-mat/0403409), while its gaps are usually too narrow, and its spin splittings have had only one test against measurement (Sakano et al., arXiv:1205.3005)."}, "notes": ["The bands, and so the gap, were made self-consistent with spin–orbit coupling, with no atom moved.", "Coordinates of k are in the reciprocal axes of the conventional cell.", "The remaining notes are on the crystal's structure and ground state.", "The gap of a halide in r²SCAN+rVV10 is typically 25 to 35% too narrow, by our tests."], "caution": "The crystal's structure or ground state is in some doubt; see the notes after the results.", "structure": {"cell": {"a": 11.127, "b": 9.161, "c": 10.185, "beta": 116.86}, "sites": [["Ga", "4a", 0, 0.1883, 0], ["Ge", "4a", 0.256, 0.2055, 0.7312], ["Br", "4a", 0.0877, 0.2989, 0.5099], ["Br", "4a", 0.134, 0.3121, 0.9145], ["Br", "4a", 0.1456, 0.0603, 0.2191], ["Br", "4a", 0.3339, 0.4464, 0.3181], ["Br", "4a", 0.4212, 0.1178, 0.5965]], "relaxed_in": "r²SCAN+rVV10", "starting_structure": "a calculated one from the Alexandria database"}, "values": {"r²SCAN_gap_without_the_coupling_eV": 2.64, "r²SCAN_gap_with_the_coupling_eV": 2.6, "valence_top_at": "near k = (0.03, 0.04, 0.01)", "conduction_bottom_at": "near k = (0.15, 0, 0.18)", "valence_spin_splitting_meV": 10, "valence_spin_splitting_coefficient_α_eV_Å": 0.21, "conduction_spin_splitting_meV": 12}, "ground_state": {"method": "r²SCAN+rVV10", "program": "dft", "energy_above_hull_meV_per_atom": 49, "magnetic_order": "none"}, "notes_on_the_results": {"notes": ["Without the coupling, neither edge is a threefold level that lies clear of the other bands, so no split-off energy is given.", "Spins at the valence edge: the band's two branches lie 9.8 meV apart. The edge lies 0.037 Å⁻¹ from Γ, where time reversal makes them meet, and 1.7 meV higher than the band there. Near Γ they part by 2αk, with a linear coefficient α of 0.21 eV Å along [3 0 2] and next to nothing across it. The edge's offset is partly in a direction with less splitting, and parts the levels only as 0.024 Å⁻¹ would at the largest α. The spins keep mostly to one axis, along [0 1 0]. Their component along it makes up 97% of their squared length, with each direction of k weighted by its splitting squared. Rashba's pattern makes up 33% of the spins' squared length, with the same weights.", "Spins at the conduction edge: the band's two branches lie 12 meV apart. The edge lies 0.189 Å⁻¹ from Γ, where time reversal makes them meet, and 21 meV lower than the band there. That is more than the splitting, so the edge has been moved by something else, and no linear coefficient describes it.", "The remaining notes are on the crystal's structure and ground state.", "The crystal's relaxation moved far from the starting structure."]}, "run_times": {"this_property": ["r²SCAN single point (14 atoms, 30 k-points): 27 s on 4 vCPUs (Intel Xeon).", "r²SCAN single point (14 atoms, 98 k-points): 18 s on 16 vCPUs (Intel Xeon).", "r²SCAN single point with band energies (14 atoms, 30 k-points, bands at 42 k-points): 18 s on 16 vCPUs (Intel Xeon).", "r²SCAN single point with band energies, 2 runs (14 atoms, 30 k-points): 52 s (bands at 22 k-points) and 56 s (bands at 17 k-points) on 4 vCPUs (Intel Xeon).", "r²SCAN+SOC single point with band energies (14 atoms, 30 k-points, with a search for the band edges over many further k-points): 82 s on 16 vCPUs (Intel Xeon).", "Together these used 40 vCPU-minutes."]}}